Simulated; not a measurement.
{"formula": "BaSrZn2Sn2", "space_group": "P-3m1", "property": "surface energy and work function", "of": {"face": "(0 0 0 1)", "termination": "half a plane of Sr, with ZnSn at 2.27 Å beneath it as cut"}, "method": {"name": "r²SCAN on a slab", "program": "dft", "known_error": "In our r²SCAN tests, work functions were 0.2 eV too low on average and up to 0.7 (37 faces of 16 crystals), and five elements' mean surface energies within 21% of measurement; compounds' are untested."}, "notes": ["The surface stress is rough: in our test on one face of a metal, it went from 0.8 to 1.9 N/m with the mesh and the thickness.", "The cut leaves half of one plane on each side, and a face that ends in a whole plane can have very different values.", "The cut breaks 16.0 Sr–Sn (3.53 Å) and 16.0 Sr–Zn (3.49 Å) bonds per nm², for the two new faces together.", "The slab is bare and stoichiometric. A learned potential (PET-OMat) chose its cut and starting positions, from which r²SCAN relaxed it. A reconstruction may have been missed, and no other thickness was tried.", "The values leave out spin–orbit coupling."], "structure": {"cell": {"a": 4.652, "c": 9.57}, "sites": [["Ba", "1a", 0, 0, 0], ["Sr", "1b", 0, 0, 0.5], ["Zn", "2d", "1/3", "2/3", 0.2667], ["Sn", "2d", "1/3", "2/3", 0.74]], "relaxed_in": "r²SCAN", "starting_structure": "a calculated one from the Open Quantum Materials Database", "slab": {"atoms": 24, "thickness_A": 19.1, "surface_cell": {"a": 4.65, "b": 8.06, "gamma": 90.0}}}, "values": {"surface_energy_J_per_m2": 0.82, "work_function_eV": 1.64, "tensile_surface_stress_averaged_over_directions_N_per_m": -0.4, "outer_atoms_move_out_from_slab_middle_A": {"Sr": -0.45}}, "ground_state": {"method": "r²SCAN", "program": "dft", "energy_above_hull_meV_per_atom": 0, "magnetic_order": "none"}, "notes_on_the_results": {"notes": ["Another cut of this face gives 0.76 J/m²."]}, "run_times": {"this_property": ["The learned potential PET-OMat, first guess at the structure, which DFT may not use (6 atoms): 11 s on 4 vCPUs (AMD EPYC).", "The learned potential PET-OMat, screening and relaxations of candidate slabs, 3 runs (at most 112 atoms): from 54 s (1 face) to 5.1 min (13 faces) on 16 vCPUs (AMD EPYC), summing to 7.1 min.", "r²SCAN relaxation in a fixed cell, 4 runs (cell with vacuum): from 95 s (24 atoms, 40 k-points, 4 steps) to 8.2 min (30 atoms, 24 k-points, 19 steps) on 16 vCPUs, summing to 14 min.", "r²SCAN single point, 5 runs: from 37 s (12 atoms, 588 k-points) to 98 s (24 atoms, 72 k-points, cell with vacuum) on 16 vCPUs, summing to 5.1 min.", "r²SCAN single point, 2 runs (6 atoms): 61 s (1,224 k-points) and 80 s (1,320 k-points) on 4 vCPUs (AMD EPYC).", "Together these used 7.2 vCPU-hours.", "These runs were for 4 cuts of its faces together."]}}